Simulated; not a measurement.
{"formula": "Pd3Cu2B", "space_group": "Cmmm", "property": "Bader charges", "method": {"name": "r²SCAN, with Bader's analysis of the density", "program": "our DFT code", "known_error": "In our tests on over 100 crystals, our DFT code's and VASP's mean charges of an element differed by 0.01 e in the median, and by about 0.3 e at most, in perchlorates, where our DFT code's match a calculation with all the electrons."}, "notes": ["Sites are numbered by element in the order of the structure's list, and are given only where an element's atoms differ by 0.05 e or more.", "A Bader charge is not an oxidation state: in a salt it's usually smaller, and in an alloy it also counts how the atoms share the space.", "Our own script averages the atoms' charges, and gives any maximum of the density on a bond between two like atoms of a non-metal or metalloid to those atoms.", "Electrons between the atoms, as in an electride, count as an atom's unless the density has a maximum there."], "structure": {"cell": {"a": 4.215, "b": 13.045, "c": 2.778}, "sites": [["Pd", "2a", 0, 0, 0], ["Pd", "4j", 0, 0.3773, 0.5], ["Cu", "4i", 0, 0.2, 0], ["B", "2b", 0.5, 0, 0]], "relaxed_in": "r²SCAN", "starting_structure": "a calculated one from the Alexandria database"}, "values": {"mean_charges_e": {"Pd": -0.19, "Cu": 0.15, "B": 0.27}, "charges_of_unlike_sites_e": {"Pd1": -0.14, "Pd2": -0.21}, "mean_basin_volumes_Å3": {"Pd": 15.4, "Cu": 12.0, "B": 6.2}}, "ground_state": {"method": "r²SCAN", "program": "our DFT code", "energy_above_hull_meV_per_atom": 100, "magnetic_order": "none"}, "run_times": {"this_property": ["Our DFT code, r²SCAN single point with Bader charges (6 atoms, 1,188 k-points): 46 s on 4 vCPUs (Intel Xeon)."]}}